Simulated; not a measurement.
{"material": "amorphous SiO₂/largely crystalline HfO₂ with an oxide layer of 75% Ba and 25% Dy", "family": "dipole layers between amorphous silica and largely crystalline hafnia", "design": {"dopant": "Ba", "codopant": "Dy", "share": 25}, "added_cations_1e14_per_cm2": {"Ba": 5.44, "Dy": 1.81}, "method": "Learned potentials made this structure. NEP89 quenched the two films, and PET-MAD relaxed them, and then, with every mass set to 25 u, melted the middle of the stack at 5000 K, held it at 3200 K for 4.5 ps, cooled it to 1400 K in 9 ps and then to 100 K, and relaxed it. r²SCAN in our DFT code at 500 eV (PAW, Γ point, dipole correction) then relaxed it for up to 12 steps, towards 0.12 eV/Å. Atoms tagged 0 stayed where the potentials put them, and those tagged 2 moved as one body. The undoped stacks' and crystalline oxides' values were calculated beforehand in our DFT code, with the same PAW files. A threshold shift is the vacuum step of a blank, which is the same stack with a layer of HfO₂, less this stack's. The learned potential is poor for open 4f shells, so it melted Y in place of Dy, and only the DFT relaxation tells the two apart. There Dy is trivalent, with its 4f electrons held in the core, so their levels are left out of the gap.", "check_against_measurements": "This method missed its check: for six elements, differences between mean shifts were 0.32 V off, where 0.25 was allowed and predicting no change gives 0.44. That supports a large change's direction, and not its size. The other quantities are unchecked. No measured shift was compared for Ba. Measured with Dy alone, in other stacks: about −0.25 V from a 1 nm cap, of which an unknown share reached the interface (Van Elshocht et al., Journal of Vacuum Science and Technology B 27, 209, 2009).", "limits": "There is no silicon channel, gate metal or fixed charge, and the layer was put at the interface by hand. The potentials have no explicit long-range electrostatics. PET-MAD's energies favour large dipoles more than r²SCAN's do, so it probably exaggerates differences between layers. The slab's free faces can set its gap. The melt's height is fixed by an assumed volume for each oxide, which the added thickness mostly repeats.", "note": "This is one small glass. Its step scatters from glass to glass by 0.6 to 1.2 V, depending on the layer, so only the mean of many is a prediction. A state's shares are as our DFT code divides it among the atoms, and another division would give other shares.", "caution": "Some of these results are doubtful; see the notes after them.", "zero_of_the_shifts": "The blank only adds HfO₂ to HfO₂, which should shift nothing, yet its vacuum step lies 0.26 ± 0.05 V from that of the stack with no layer, for an unknown cause. So the zero of these shifts is unsure by about that much, and those from the blank were mostly more negative than the measured ones.", "threshold_shift_of_all_cells_V": {"mean": -1.202, "standard_error": 0.08, "cells": 128, "mean_from_the_stack_with_no_layer": -0.937}, "r2SCAN": {"vacuum_step_hafnia_less_silica_eV": -0.014, "slab_gap_eV": 3.753, "highest_filled_state_shares": {"O": 0.95, "Si": 0.0, "Hf": 0.04, "Ba": 0.0, "Dy": 0.0}, "lowest_empty_state_shares": {"O": 0.7, "Si": 0.27, "Hf": 0.0, "Ba": 0.03, "Dy": 0.0}, "threshold_shift_V": -1.556, "largest_force_left_eV_per_angstrom": 0.059, "dopants": {"Ba": {"effective_coordination_number": 5.87, "oxygen_bond_angstrom": 2.684, "share_of_its_oxygens_on_Si": 0.66, "share_of_its_oxygens_on_Hf": 0.38}, "Dy": {"effective_coordination_number": 5.21, "oxygen_bond_angstrom": 2.248, "share_of_its_oxygens_on_Si": 0.4, "share_of_its_oxygens_on_Hf": 0.7}}, "Si_O_Si_bridges": 42, "oxygens_on_one_Si": 12, "O_O_bonds": 0}, "structure_from_the_learned_potentials": {"cell_angstrom": [10.5, 10.5, 29.0], "elements": "O Si Si O O Si Si O O Si O O O O O O Si Si O O O O O Si O O O O O Si O O Si Si Si O O O O O Si O Si O O Si O Si O O O O O O Si Si Si O Si O Si O O O O O Si Si Si O O O O O O O Hf O O Hf Hf O Hf O Hf O O Hf O O O Hf O O Hf O Hf O O Hf O O O O Hf O O O Hf Hf O O O Hf O Hf O Hf O O O Hf O Hf O Hf O O O Hf O O Hf O O Hf O Hf O O O Hf O O Ba O O Ba O Ba O O Ba Dy O Ba O O Ba Dy O", "tags": "01110110100100100000110011110000010110001101001101000110001101001101100012212112121121211212222111121122221221122221211121122112121112212211212211111111111111111", "positions_angstrom": [[3.617, 1.126, 7.181], [0.882, 2.962, 13.562], [7.417, 2.427, 10.731], [7.842, 1.044, 9.946], [2.63, 7.328, 5.354], [5.599, 6.288, 12.519], [3.065, 2.063, 11.429], [6.095, 4.151, 5.591], [4.071, 6.279, 12.932], [1.507, 3.139, 5.977], [9.418, 0.23, 5.808], [1.463, 7.842, 9.589], [2.141, 4.634, 5.738], [0.182, 6.115, 5.8], [6.087, 2.92, 9.936], [10.441, 2.784, 5.645], [6.279, 2.517, 5.781], [1.749, 6.162, 6.13], [7.219, 9.412, 6.66], [8.988, 1.961, 7.731], [6.189, 4.738, 12.309], [9.729, 10.302, 12.426], [2.459, 2.173, 5.08], [8.832, 9.543, 6.761], [4.163, 8.308, 15.848], [3.997, 8.76, 10.639], [9.829, 8.619, 10.418], [1.64, 9.696, 11.438], [9.32, 8.074, 6.364], [2.61, 7.685, 8.45], [4.846, 8.746, 6.121], [6.202, 2.205, 7.38], [6.778, 5.261, 6.582], [4.154, 9.623, 14.846], [9.443, 6.507, 6.736], [10.431, 0.777, 9.994], [8.624, 3.436, 10.829], [1.699, 2.822, 7.572], [9.465, 6.393, 8.368], [7.808, 2.2, 5.33], [0.016, 9.984, 11.121], [5.801, 6.922, 10.962], [3.26, 8.761, 5.897], [9.807, 2.746, 13.857], [5.09, 1.649, 5.065], [9.194, 1.832, 6.106], [2.712, 2.021, 9.788], [3.234, 9.697, 11.781], [9.324, 9.931, 8.259], [6.6, 6.932, 13.634], [3.969, 6.852, 8.763], [2.619, 8.9, 7.375], [6.53, 4.688, 8.081], [3.84, 0.674, 11.669], [5.57, 3.265, 12.735], [3.077, 2.262, 8.208], [6.088, 8.315, 7.027], [6.265, 6.781, 6.537], [10.375, 7.245, 9.707], [1.618, 2.212, 12.172], [3.602, 1.123, 5.55], [4.109, 3.188, 11.918], [8.343, 5.433, 6.237], [1.749, 6.509, 7.738], [6.697, 2.157, 12.184], [10.417, 6.082, 10.798], [5.746, 3.326, 8.458], [9.129, 0.843, 8.994], [5.001, 7.706, 9.818], [5.972, 8.356, 8.66], [3.092, 10.142, 5.047], [4.138, 3.494, 8.308], [4.221, 2.845, 19.918], [0.27, 7.847, 21.929], [0.318, 9.598, 23.884], [9.357, 5.995, 19.898], [1.684, 9.596, 22.409], [4.161, 9.139, 19.405], [0.461, 4.388, 18.188], [6.933, 2.59, 22.428], [0.36, 7.63, 19.798], [5.522, 0.845, 21.939], [0.092, 7.094, 16.247], [4.213, 5.516, 18.895], [9.525, 4.341, 23.52], [1.422, 5.87, 20.28], [8.377, 9.594, 23.949], [10.283, 4.117, 19.978], [6.598, 6.188, 20.273], [8.044, 4.34, 22.141], [9.412, 10.272, 19.351], [6.933, 6.091, 22.427], [3.12, 9.595, 23.944], [8.379, 6.094, 23.949], [1.684, 2.596, 22.406], [6.898, 9.596, 20.299], [5.746, 8.076, 19.769], [8.173, 0.941, 17.377], [6.58, 7.653, 17.945], [6.936, 9.592, 22.423], [1.29, 9.527, 20.247], [9.572, 7.921, 18.194], [5.563, 2.59, 23.9], [5.518, 4.339, 21.941], [1.683, 6.097, 22.409], [2.799, 7.847, 22.125], [2.884, 3.491, 17.261], [8.048, 7.842, 22.136], [9.523, 7.843, 23.519], [5.613, 4.287, 19.732], [5.78, 0.865, 18.635], [5.519, 7.836, 21.941], [8.378, 2.59, 23.953], [9.525, 0.843, 23.518], [5.564, 6.088, 23.9], [4.339, 0.933, 19.842], [0.268, 4.345, 21.928], [2.308, 5.311, 18.26], [8.864, 5.936, 16.602], [3.317, 0.206, 15.783], [0.32, 2.596, 23.885], [0.601, 0.926, 19.64], [6.883, 2.619, 20.368], [4.266, 4.344, 23.522], [5.562, 9.592, 23.89], [8.006, 6.251, 18.398], [1.77, 5.982, 16.373], [2.802, 0.844, 22.123], [1.172, 4.51, 13.217], [4.266, 7.843, 23.522], [7.121, 4.47, 18.317], [5.413, 3.094, 14.281], [7.678, 1.005, 19.346], [2.797, 4.348, 22.125], [0.319, 6.094, 23.886], [9.542, 9.878, 17.303], [0.272, 0.85, 21.927], [4.268, 0.843, 23.52], [0.432, 1.151, 17.474], [1.352, 2.674, 20.335], [8.05, 0.842, 22.133], [2.246, 1.743, 16.717], [3.121, 2.595, 23.936], [3.121, 6.097, 23.941], [8.05, 0.619, 13.987], [1.703, 2.455, 14.891], [0.773, 9.065, 16.524], [3.457, 4.642, 14.898], [8.438, 9.086, 15.854], [1.634, 7.011, 12.712], [3.412, 9.269, 13.357], [5.727, 9.877, 14.605], [0.368, 3.724, 9.968], [2.856, 9.065, 17.578], [1.774, 7.39, 18.414], [8.876, 5.275, 13.01], [10.315, 7.014, 14.374], [9.394, 2.362, 19.556], [9.146, 3.237, 16.684], [6.575, 8.066, 15.591], [2.676, 0.738, 18.579]]}, "structure_after_r2SCAN": {"cell_angstrom": [10.5, 10.5, 29.0], "elements": "O Si Si O O Si Si O O Si O O O O O O Si Si O O O O O Si O O O O O Si O O Si Si Si O O O O O Si O Si O O Si O Si O O O O O O Si Si Si O Si O Si O O O O O Si Si Si O O O O O O O Hf O O Hf Hf O Hf O Hf O O Hf O O O Hf O O Hf O Hf O O Hf O O O O Hf O O O Hf Hf O O O Hf O Hf O Hf O O O Hf O Hf O Hf O O O Hf O O Hf O O Hf O Hf O O O Hf O O Ba O O Ba O Ba O O Ba Dy O Ba O O Ba Dy O", "tags": "01110110100100100000110011110000010110001101001101000110001101001101100012212112121121211212222111121122221221122221211121122112121112212211212211111111111111111", "positions_angstrom": [[3.617, 1.126, 7.181], [0.778, 2.751, 13.37], [7.401, 2.306, 10.639], [7.775, 0.917, 9.862], [2.63, 7.328, 5.354], [5.554, 6.081, 12.33], [3.084, 1.895, 11.412], [6.095, 4.151, 5.591], [4.017, 6.045, 12.689], [1.507, 3.139, 5.977], [9.418, 0.23, 5.808], [1.458, 7.767, 9.596], [2.141, 4.634, 5.738], [0.182, 6.115, 5.8], [6.051, 2.844, 9.913], [10.441, 2.784, 5.645], [6.279, 2.517, 5.781], [1.749, 6.162, 6.13], [7.219, 9.412, 6.66], [8.988, 1.961, 7.731], [6.16, 4.552, 12.088], [9.766, 10.217, 12.409], [2.459, 2.173, 5.08], [8.832, 9.543, 6.761], [3.957, 8.082, 15.626], [3.982, 8.668, 10.566], [9.8, 8.608, 10.341], [1.624, 9.668, 11.264], [9.32, 8.074, 6.364], [2.61, 7.685, 8.45], [4.846, 8.746, 6.121], [6.202, 2.205, 7.38], [6.778, 5.261, 6.582], [3.982, 9.416, 14.672], [9.443, 6.507, 6.736], [10.396, 0.784, 9.991], [8.618, 3.298, 10.682], [1.699, 2.822, 7.572], [9.465, 6.393, 8.368], [7.808, 2.2, 5.33], [-0.003, 9.95, 11.066], [5.833, 6.81, 10.848], [3.26, 8.761, 5.897], [9.708, 2.528, 13.637], [5.09, 1.649, 5.065], [9.194, 1.832, 6.106], [2.764, 1.955, 9.773], [3.179, 9.586, 11.667], [9.324, 9.931, 8.259], [6.511, 6.696, 13.478], [3.969, 6.852, 8.763], [2.619, 8.9, 7.375], [6.53, 4.688, 8.081], [3.886, 0.518, 11.603], [5.652, 3.101, 12.671], [3.077, 2.262, 8.208], [6.088, 8.315, 7.027], [6.265, 6.781, 6.537], [10.345, 7.211, 9.697], [1.616, 1.944, 12.093], [3.602, 1.123, 5.55], [4.102, 2.983, 12.036], [8.343, 5.433, 6.237], [1.749, 6.509, 7.738], [6.706, 1.974, 12.077], [10.343, 6.054, 10.785], [5.746, 3.326, 8.458], [9.117, 0.84, 8.977], [5.014, 7.656, 9.778], [5.972, 8.356, 8.66], [3.092, 10.142, 5.047], [4.138, 3.494, 8.308], [4.058, 2.381, 19.491], [0.112, 7.314, 21.454], [0.161, 9.066, 23.409], [9.243, 5.43, 19.357], [1.527, 9.064, 21.934], [3.971, 8.687, 19.052], [0.496, 3.76, 17.721], [6.776, 2.057, 21.953], [0.151, 7.114, 19.355], [5.365, 0.312, 21.464], [0.056, 6.59, 16.016], [4.123, 5.265, 18.627], [9.368, 3.808, 23.045], [1.284, 5.365, 19.816], [8.22, 9.062, 23.474], [10.187, 3.579, 19.492], [6.524, 5.656, 19.818], [7.887, 3.807, 21.666], [9.214, 9.78, 18.915], [6.776, 5.558, 21.952], [2.963, 9.062, 23.469], [8.222, 5.561, 23.474], [1.527, 2.063, 21.932], [6.687, 9.029, 19.823], [5.493, 7.499, 19.326], [8.008, 0.486, 16.934], [6.395, 7.148, 17.512], [6.779, 9.059, 21.948], [1.117, 8.988, 19.728], [9.373, 7.459, 17.764], [5.406, 2.057, 23.425], [5.36, 3.807, 21.466], [1.526, 5.564, 21.934], [2.642, 7.314, 21.65], [3.034, 3.149, 16.972], [7.89, 7.309, 21.661], [9.366, 7.31, 23.044], [5.453, 3.792, 19.275], [5.594, 0.354, 18.159], [5.362, 7.303, 21.466], [8.22, 2.057, 23.478], [9.368, 0.311, 23.043], [5.407, 5.556, 23.425], [4.233, 0.458, 19.46], [0.11, 3.813, 21.453], [2.253, 4.869, 17.903], [8.826, 5.402, 16.226], [3.123, -0.0, 15.548], [0.163, 2.063, 23.41], [0.417, 0.419, 19.221], [6.697, 2.102, 19.887], [4.109, 3.811, 23.047], [5.405, 9.06, 23.415], [7.818, 5.739, 17.944], [1.758, 5.499, 15.992], [2.644, 0.312, 21.648], [1.051, 4.259, 12.851], [4.109, 7.31, 23.047], [6.884, 3.991, 17.791], [5.705, 3.013, 14.235], [7.492, 0.488, 18.879], [2.64, 3.816, 21.65], [0.162, 5.561, 23.411], [9.4, 9.42, 16.868], [0.115, 0.317, 21.452], [4.11, 0.31, 23.045], [0.283, 0.694, 17.086], [1.205, 2.158, 19.879], [7.893, 0.31, 21.658], [2.112, 1.495, 16.502], [2.964, 2.063, 23.461], [2.963, 5.564, 23.466], [7.867, 0.33, 13.821], [1.581, 2.319, 14.724], [0.626, 8.616, 16.154], [3.48, 4.306, 14.628], [8.251, 8.72, 15.433], [1.61, 6.871, 12.604], [3.251, 9.072, 13.204], [5.54, 9.675, 14.403], [0.435, 3.698, 10.087], [2.59, 8.732, 17.322], [1.528, 6.905, 17.939], [8.78, 5.082, 12.957], [10.279, 6.686, 14.15], [9.217, 1.881, 19.11], [8.952, 2.777, 16.269], [6.341, 7.82, 15.348], [2.502, 0.34, 18.271]]}, "notes_on_the_results": {"known_limit": "Where our DFT code holds a lanthanide's 4f shell in the core, it uses pslibrary's PAW files with an added f projector. That projector was set by agreement with VASP, so a repeat in VASP isn't wholly independent. "}, "run_times": ["melt and quench of 2 cells with the learned potential PET-MAD, 64 runs (161 atoms): 2,192 to 5,043 s each on 4 vCPUs (AMD EPYC, Intel Xeon).", "r²SCAN relaxation in our DFT code, 128 runs (161 atoms): 113 to 1,314 s each on 16 vCPUs (AMD EPYC, Intel Xeon).", "HSE06 single point in our DFT code, 4 runs (161 atoms): 537 to 1,134 s each on 16 vCPUs (AMD EPYC, Intel Xeon)."]}